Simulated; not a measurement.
{"formula": "Ba3Cr2O8", "space_group": "R-3m", "property": "the electronic and static permittivities, Born charges and optical vibrations at Γ", "method": {"name": "the dielectric response, starting from the crystal as relaxed in HSE06", "program": "our DFT code", "as_run": ["Our DFT code calculated the response to a field and the vibrations at Γ by perturbation theory in HSE06, for the relaxed crystal, in its magnetic order and averaged over that order's domains. The force constants come from a coarser k-mesh than usual, on which soft polar vibrations come out too soft."], "in_general": "Perturbation theory gives the electronic permittivity and, except in most magnets, the Born charges. Where it can't take the ground state's functional, another stands in. Harmonic vibrations give the ions' part. Against measurements, r²SCAN's electronic permittivity was typically 5% off (HSE06's 2%), at worst 31% high or 66% low, and the top frequency 3%. Across 120 crystals, r²SCAN's static permittivity was typically 4% off below 20, and 21% above. Our DFT code gives the electrons' response and force constants. A repeat uses VASP. Our own scripts take slopes where runs give only forces or Berry phases, impose symmetry and sum rules, find the modes, and apply Gonze and Lee's formulas."}, "caution": "Some of these results are doubtful; see the notes after them.", "structure": {"cell": {"a": 5.762, "c": 21.308}, "sites": [["Ba", "3a", 0, 0, 0], ["Ba", "6c", 0, 0, 0.2063], ["Cr", "6c", 0, 0, 0.4069], ["O", "6c", 0, 0, 0.3287], ["O", "18h", 0.1594, 0.8406, 0.5662]], "relaxed_in": "HSE06", "starting_structure": "a measured one from the Crystallography Open Database"}, "values": {"electronic_permittivity": null, "static_permittivity": null, "refractive_index": null, "birefringence": null, "lowest_optical_vibration_at_Γ_in_cm⁻¹": null, "highest_vibration_at_Γ_without_the_longitudinal_shift_in_cm⁻¹": null, "highest_vibration_at_Γ_with_the_longitudinal_shift_in_cm⁻¹": null}, "notes_on_the_results": {"notes": ["Our DFT code calculated the response to a field and the vibrations at Γ by perturbation theory in HSE06, for the relaxed crystal, in its magnetic order and averaged over that order's domains. The force constants come from a coarser k-mesh than usual, on which soft polar vibrations come out too soft.", "This tool's values are printed only as calculated, and are too unsure to count as results. It has a soft vibration that may be polar, which may need a finer k-mesh than is used for a cell of this size.", "Electronic permittivity ε∞, with the ions held: 3.66 in the plane of a and b and 3.69 along c, with a mean of 3.67. Well below the gap and above the vibrations, the mean gives a refractive index of 1.917, and the birefringence is 0.008, with the higher index for a field along c.", "Born charges in e, as means over directions: Ba1 +2.74 (principal values +2.38, +2.92 and +2.92), Ba2 +3.06 (principal values +2.85, +2.85 and +3.49), Cr +3.62, O1 −1.90 (principal values −3.58, −1.06 and −1.06), O2 −2.05 (principal values −3.40, −1.38 and −1.37).", "The static permittivity is too unsure to count as a result. A polar vibration, at 26 cm⁻¹, is too near zero to tell whether the crystal would distort, since for such a vibration a real frequency under 60 cm⁻¹ can't be told from an imaginary one. As calculated, the static permittivity would be 55.0 in the plane of a and b and 12.0 along c, with a mean of 40.6. The polar vibrations' mean frequency, weighted by what each adds and taken over inverse squares, is only roughly 31 cm⁻¹.", "Optical vibrations at Γ, without the longitudinal shift, run from 26 to 888 cm⁻¹, and number 36. The lowest one's kinetic energy is 63% Ba and 35% O, and the highest one's 95% O. With the field that a long polar wave brings, the highest frequency in any direction is 943 cm⁻¹, and that vibration's kinetic energy is 76% O and 24% Cr."], "on_the_method": {"caveats": ["This tool's values are printed only as calculated, and are too unsure to count as results. It has a soft vibration that may be polar, which may need a finer k-mesh than is used for a cell of this size.", "The static permittivity is too unsure to count as a result. A polar vibration, at 26 cm⁻¹, is too near zero to tell whether the crystal would distort, since for such a vibration a real frequency under 60 cm⁻¹ can't be told from an imaginary one."]}}, "run_times": {"this_calculation": ["Our DFT code, HSE06 DFPT Γ-point phonons with their ground state (26 atoms, 9 k-points, spin-polarised): 3.8 h on 32 vCPUs (Intel Xeon).", "Our DFT code, HSE06 single point (26 atoms, 24 k-points, spin-polarised): 11 min on 16 vCPUs (Intel Xeon).", "Our DFT code, HSE06 DFPT permittivity and Born charges with their ground state (26 atoms, 24 k-points, spin-polarised): 49 min on 32 vCPUs (AMD EPYC).", "Together these used 151 vCPU-hours."]}}